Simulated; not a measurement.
{"formula": "SiP2", "space_group": "Pbam", "property": "Seebeck coefficient against doping and temperature", "of": {"carriers": "electrons"}, "method": {"name": "Boltzmann equation at a constant relaxation time, on HSE06's bands with spin–orbit coupling, as our own script fitted them to its levels and r²SCAN's", "program": "The DFT code and BoltzTraP2 26.3.1", "known_error": "In our only tests with gaps over 1 eV in r²SCAN, on three oxides and TiCoSb, whose gaps reach 2.2 eV, it fell short of all 14 measured coefficients, typically by a third. Our checks add no k-points between the lines that a note describes, so a value can occasionally be off by several times what they show, above all where many bands cross near an edge, as in a supercell."}, "notes": ["Each mass is that of one parabolic band with as many electrons and the same conductivity or Seebeck coefficient.", "The values without an axis are for grains of all orientations side by side.", "While one sign of carrier conducts, the coefficient depends on how the relaxation time changes with energy, and not on its length. The second set of values has scattering in proportion to the density of states, which in doped crystals missed measurements by more, nearly always falling short, and sometimes had the wrong sign.", "The highest power factor is sought among the dopings of 10¹⁷ to 10²¹ per cm³ that give the coefficient the carriers' own sign, and leave the Fermi level within 0.5 eV of the gap.", "Doping only moves the Fermi level in the static crystal's bands, which is crude at 10²¹ per cm³. Phonon drag and polarons are left out, and whether the crystal can be so doped or so heated isn't calculated.", "The remaining notes are on the crystal's structure and ground state.", "The gap in r²SCAN+rVV10 is typically 20 to 30% too narrow, by our tests."], "structure": {"cell": {"a": 9.917, "b": 14.535, "c": 3.439}, "sites": [["Si", "4g", 0.093, 0.1505, 0], ["Si", "4h", 0.1895, 0.7661, 0.5], ["P", "4g", 0.1709, 0.2959, 0], ["P", "4g", 0.2277, 0.5529, 0], ["P", "4h", 0.0422, 0.8849, 0.5], ["P", "4h", 0.1109, 0.6145, 0.5]], "relaxed_in": "r²SCAN+rVV10", "starting_structure": "a calculated one from the Materials Project"}, "values": {"net_doping_per_cm3": [1e+18, 1e+19, 1e+20, 1e+21], "seebeck_coefficient_microvolt_per_K": {"300 K": [-540, -345, -173, -61], "600 K": [-658, -460, -269, -107], "900 K": [-714, -516, -320, -139]}, "seebeck_coefficient_with_scattering_by_density_of_states_microvolt_per_K": {"300 K": [-461, -266, -95, -32], "600 K": [-570, -373, -186, -70], "900 K": [-643, -445, -253, -106]}, "seebeck_coefficient_by_axis_microvolt_per_K": {"a": {"300 K": [-523, -329, -178, -85], "600 K": [-688, -491, -304, -126], "900 K": [-739, -541, -345, -149]}, "b": {"300 K": [-516, -321, -151, -61], "600 K": [-637, -439, -251, -94], "900 K": [-694, -496, -301, -120]}, "c": {"300 K": [-544, -349, -175, -57], "600 K": [-657, -459, -268, -105], "900 K": [-713, -515, -319, -139]}}, "conductivity_over_relaxation_time_1e18_per_ohm_m_s": {"300 K": [0.08, 0.79, 7.6, 57], "600 K": [0.067, 0.66, 6.4, 53], "900 K": [0.057, 0.57, 5.6, 49]}, "conductivity_over_relaxation_time_by_axis_1e18_per_ohm_m_s": {"a": {"300 K": [0.018, 0.17, 1.5, 18], "600 K": [0.016, 0.16, 1.6, 17], "900 K": [0.016, 0.16, 1.6, 16]}, "b": {"300 K": [0.021, 0.2, 1.7, 11], "600 K": [0.014, 0.14, 1.3, 9.7], "900 K": [0.011, 0.11, 1.1, 8.5]}, "c": {"300 K": [0.2, 2.0, 19, 140], "600 K": [0.17, 1.7, 16, 130], "900 K": [0.15, 1.4, 14, 120]}}, "undoped_seebeck_coefficient_microvolt_per_K": {"900 K": -589}, "undoped_seebeck_coefficient_with_scattering_by_density_of_states_microvolt_per_K": {"900 K": -517}, "undoped_seebeck_coefficient_by_axis_microvolt_per_K": {"a": {"900 K": 134}, "b": {"900 K": null}, "c": {"900 K": -895}}, "undoped_conductivity_over_relaxation_time_1e18_per_ohm_m_s": {"900 K": 0.00013}, "undoped_conductivity_over_relaxation_time_by_axis_1e18_per_ohm_m_s": {"a": {"900 K": 6.2e-05}, "b": {"900 K": 5e-05}, "c": {"900 K": 0.00029}}, "undoped_carriers_of_each_sign_per_cm3": {"900 K": 1700000000000000.0}, "fermi_level_above_the_conduction_band_bottom_eV": {"300 K": [-0.09, -0.03, 0.05, 0.18], "600 K": [-0.25, -0.13, -0.01, 0.17], "900 K": [-0.44, -0.27, -0.08, 0.14]}, "conductivity_mass_in_electron_masses": {"300 K": [0.35, 0.36, 0.37, 0.5], "600 K": [0.42, 0.42, 0.44, 0.54], "900 K": [0.49, 0.49, 0.5, 0.58]}, "seebeck_mass_in_electron_masses": {"300 K": [1.4, 1.5, 1.6, 2.1], "600 K": [1.8, 1.8, 1.8, 2.0], "900 K": [1.8, 1.8, 1.9, 1.8]}, "highest_power_factor_over_relaxation_time_1e10_W_per_m_K2_s": {"300 K": 28, "600 K": 67, "900 K": 97}, "doping_at_that_power_factor_per_cm3": {"300 K": 4e+20, "600 K": 5e+20, "900 K": 7e+20}, "seebeck_coefficient_at_that_power_factor_microvolt_per_K": {"300 K": -103, "600 K": -152, "900 K": -168}, "gap_of_these_bands_eV": 1.88}, "ground_state": {"method": "r²SCAN+rVV10", "program": "dft", "energy_above_hull_meV_per_atom": 23, "magnetic_order": "none"}, "notes_on_the_results": {"notes": ["The bands are r²SCAN's, corrected by a fit to HSE06's own levels at 36 k-points. Near the edges the fit misses a point that is left out of it by about 4 meV, on average.", "The bands have a gap of 1.88 eV, against a gap of 1.41 eV in r²SCAN with spin–orbit coupling.", "The sums count the calculated bands' states within 1.2 eV of the band edges, with BoltzTraP2's limit on the Fermi function's argument (fd._FD_XMAX) set to 60. For the second set, our script finds the mean squared velocity at each energy in bins of 0.005 meV, on up to eight randomly shifted k-meshes.", "BoltzTraP2 interpolated the bands from 1,031 k-points that symmetry leaves distinct, and misses further points near the edges by about 1 meV. The crystal's lattice planes lie up to 14.5 Å apart, so each k-point near a band edge was put on a line of 16 across the zone, at right angles to those planes. As a check, the sums were repeated with lines of half as many, and with a Fourier series that is smoother from one line to the next, each time with other random shifts. That changes the given tables of Seebeck coefficients and conductivities by 4% or less, with a coefficient's size taken as at least 86 μV/K and at most 500. Any that it changes by over 5%, or doesn't give, is null, as is an axis's coefficient wherever its conductivity is. So is any mass or power factor that rests on one, or itself changes by over 10%, or whose best doping isn't settled.", "The undoped values hang on the gap, and the coefficient above all on the assumption that electrons and holes have the same relaxation time. At 900 K they hold only for a perfect crystal, since a real one's defects can outnumber so few carriers. At 300 and 600 K so few carriers cross the gap that they aren't given.", "The remaining notes are on the crystal's structure and ground state.", "The crystal lies 23 meV per atom above another structure of this formula, a measured one (COD 8104412) in space group Pa-3, whose strongest bonds, judged by their lengths, form a three-dimensional network."]}, "run_times": {"this_property": ["r²SCAN single point (24 atoms, 20 k-points): 10 s on 4 vCPUs (AMD EPYC).", "r²SCAN single point (24 atoms, 84 k-points): 7 s on 16 vCPUs (AMD EPYC).", "r²SCAN single point with band energies, 2 runs (24 atoms, 20 k-points): 8 s (bands at 24 k-points) and 10 s (bands at 43 k-points) on 16 vCPUs (AMD EPYC).", "r²SCAN single point with band energies (24 atoms, 20 k-points, bands at 7 k-points): 11 s on 4 vCPUs (AMD EPYC).", "r²SCAN+SOC single point with band energies, 11 runs (24 atoms, 20 k-points): from 12 s (bands at 8 k-points) to 82 s (bands at 63 k-points) on 16 vCPUs (AMD EPYC), summing to 7.7 min.", "Gaussian-process model of a hybrid's correction to the bands, 3 runs: 3 to 4 s each on 4 vCPUs (AMD EPYC), summing to 10 s.", "HSE06+SOC single point with band energies, 2 runs (24 atoms, 10 k-points, light settings): 2.1 min (bands at 12 k-points) and 3.0 min (bands at 18 k-points) on 16 vCPUs (AMD EPYC).", "r²SCAN+SOC single point with band energies, 5 runs (24 atoms, 20 k-points, bands at 112 k-points): 2.0 to 8.2 min each on 16 vCPUs (Intel Xeon), summing to 23 min.", "BoltzTraP2, band interpolation and Boltzmann transport, 3 runs (24 atoms, 19 bands): from 23 s (731 irreducible k-points) to 25 s (1,031 irreducible k-points) on 4 vCPUs (AMD EPYC), summing to 72 s.", "Together these used 9.7 vCPU-hours."]}}